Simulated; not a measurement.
{"formula": "Cs3NbF6", "space_group": "P-1", "property": "orbital make-up of the electronic states", "method": {"name": "r²SCAN, with Löwdin's projections of the states", "program": "our DFT code", "known_error": "In our tests on 61 crystals, our DFT code and VASP agreed within 0.05 eV on a centre and 1 point on a share nine times in ten, but another choice of orbitals often changes a share by 10 to 60% of itself, and typically moves a centre by 0.1 eV, or by 0.3 for an early metal's d and 0.7 for a metal's p."}, "notes": ["Our DFT code projects the states on free atoms' orbitals, made orthogonal by Löwdin's method, and our own script averages over energy, so counts and shares are approximate.", "A shell's centre is the mean energy of the middle 80% of its filled states, over all its element's atoms, and its marks are the means around their 10% and 90% points. Its count includes its share of the bonds, so a formally empty shell has one too.", "What a shell has below the lowest energy that is counted, as in the 2s bands of N, O and F, is left out, so its count can be short.", "Energies are from the valence-band top, and states are counted down to −12 eV, or −17 for Cs 5p. A shell may have gaps between its marks, so its centre is a mean and needn't be a level. Weight in a distant band can pull a mark far out, and the centre too.", "The shares of the highest filled and the lowest empty state are means over any states that are degenerate with them. Those within 0.3 eV can differ, since a flatter band nearby can outweigh that state.", "The rest of the states lies in shells that aren't named, such as most elements' outer s, or in no orbital, as between the atoms. Most metals' empty p shells aren't projected on, so their neighbours' counts and shares take in part of that weight.", "The empty d shell of Cs isn't projected on, so the other atoms' shares take in part of that weight.", "These states are calculated without spin–orbit coupling, which would split Cs 5p.", "The remaining notes are on the crystal's structure and ground state.", "r²SCAN can choose the wrong magnetic order, or give one to a crystal that really has none."], "caution": "The crystal's structure or ground state is in some doubt; see the notes after the results.", "structure": {"cell": {"a": 6.54, "b": 6.889, "c": 6.923, "alpha": 62.27, "beta": 61.72, "gamma": 58.48}, "sites": [["Cs", "1a", 0, 0, 0], ["Cs", "2i", 0.2335, 0.2613, 0.2666], ["Nb", "1h", 0.5, 0.5, 0.5], ["F", "2i", 0.2359, 0.7953, 0.3479], ["F", "2i", 0.3223, 0.6125, 0.7898], ["F", "2i", 0.305, 0.2674, 0.6618]], "relaxed_in": "r²SCAN", "starting_structure": "a calculated one from the Open Quantum Materials Database"}, "values": {"filled_shells": {"Cs 5p": {"electrons_per_atom": 5.9, "centre_eV": -10.23, "lower_mark_eV": -10.6, "upper_mark_eV": -9.1}, "Nb 4d": {"electrons_per_atom": 3.0, "centre_eV": -3.25, "lower_mark_eV": -7.7, "upper_mark_eV": 0.0}, "F 2p": {"electrons_per_atom": 5.7, "centre_eV": -6.51, "lower_mark_eV": -7.7, "upper_mark_eV": -5.8}}, "shares_within_0.3_eV_of_the_valence_band_top_percent": {"Nb 4d": 80, "F 2p": 15, "the rest": 5}, "shares_within_0.3_eV_of_the_conduction_band_bottom_percent": {"Nb 4d": 82, "F 2p": 14, "the rest": 4}, "shares_of_the_highest_filled_state_percent": {"Nb 4d": 80, "F 2p": 16, "the rest": 4}, "shares_of_the_lowest_empty_state_percent": {"Nb 4d": 81, "F 2p": 13, "the rest": 6}, "other_spins_edge_below_the_valence_band_top_eV": 5.65, "other_spins_edge_above_the_conduction_band_bottom_eV": 0.68, "top_and_bottom_have_opposite_spins": false}, "ground_state": {"method": "r²SCAN", "program": "our DFT code", "energy_above_hull_meV_per_atom": 40, "magnetic_order": "ferromagnetic", "kind_of_order_is_decided_in_this_method": false}, "notes_on_the_results": {"notes": ["The highest energy at which Cs 5p holds most of the states is −9.83 eV, and the next band begins 1.80 eV above that.", "The remaining notes are on the crystal's structure and ground state.", "The magnetic order is undecided, since the lowest states are too close to rank with confidence.", "Without a U, the gap in r²SCAN of a compound with moments on an open d shell can be several times too narrow."]}, "run_times": {"this_property": ["Our DFT code, r²SCAN single point with density of states (10 atoms, 150 k-points, 10×10×10 k-mesh for the density of states, spin-polarised): 2.2 min on 16 vCPUs (Intel Xeon)."]}}